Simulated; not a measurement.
{"formula": "V2SbO6", "space_group": "P4_2nm", "property": "Bader charges", "method": {"name": "r²SCAN+U (U = 1 eV on V), with Bader's analysis of the density", "program": "our DFT code", "known_error": "In our tests on over 100 crystals, our DFT code's and VASP's mean charges of an element differed by 0.01 e in the median, and by about 0.3 e at most, in perchlorates, where our DFT code's match a calculation with all the electrons."}, "notes": ["Sites are numbered by element in the order of the structure's list, and are given only where an element's atoms differ by 0.05 e or more.", "A Bader charge is not an oxidation state: in a salt it's usually smaller, and in an alloy it also counts how the atoms share the space.", "Our own script averages the atoms' charges, and gives any maximum of the density on a bond between two like atoms of a non-metal or metalloid to those atoms.", "The values leave out spin–orbit coupling.", "The remaining notes are on the crystal's structure and ground state.", "In our tests on oxides, the gap in r²SCAN with a U missed measured ones by 0.5 eV on average, and was about as often too wide as too narrow.", "r²SCAN+U can choose the wrong magnetic order, or give one to a crystal that really has none.", "With a U, an order of the d orbitals can distort a crystal far more than it really does."], "caution": "The crystal's structure or ground state is in some doubt; see the notes after the results.", "structure": {"cell": {"a": 4.559, "c": 9.171}, "sites": [["V", "2a", 0, 0, 0], ["V", "2a", 0, 0, 0.3318], ["Sb", "2a", 0, 0, 0.6657], ["O", "4c", 0.1946, 0.1946, 0.1622], ["O", "4c", 0.1945, 0.1945, 0.8346], ["O", "4c", 0.2034, 0.2034, 0.5006]], "relaxed_in": "r²SCAN+U (U = 1 eV on V)", "starting_structure": "a guess, made by putting other elements into another crystal's structure, and relaxing or resizing it with learned potentials"}, "values": {"mean_charges_e": {"V": 2.14, "Sb": 3.08, "O": -1.23}, "charges_of_unlike_sites_e": {"V1": 2.25, "V2": 2.04}, "mean_basin_volumes_Å3": {"V": 7.4, "Sb": 9.0, "O": 11.9}}, "ground_state": {"method": "r²SCAN+U", "program": "our DFT code", "energy_above_hull_meV_per_atom": 0, "magnetic_order": "antiferromagnetic", "kind_of_order_is_decided_in_this_method": false}, "notes_on_the_results": {"notes": ["The remaining notes are on the crystal's structure and ground state.", "The crystal's structure is within 0.1 Å of space group P4_2/mnm.", "The crystal's relaxation began in space group P4_2/mnm with 18 atoms in the primitive cell, and didn't keep that symmetry.", "The magnetic order is undecided, since the lowest states are too close to rank with confidence.", "The gap depends on the order: in r²SCAN+U and on the same k-points, another state, with a net moment of 3.0 μB per formula unit, has a gap that is 0.10 eV narrower."]}, "run_times": {"this_property": ["Our DFT code, r²SCAN+U single point with Bader charges (18 atoms, 192 k-points, spin-polarised): 36 s on 16 vCPUs (AMD EPYC)."]}}